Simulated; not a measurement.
{"formula": "NaCuHfSe2S", "space_group": "Cmcm", "property": "effective masses", "method": {"name": "r²SCAN without spin–orbit coupling or phonons, as the bare bands' conductivity masses, averaged over each edge's carriers at 300 K", "program": "The DFT code and BoltzTraP2 26.3.1"}, "notes": ["A carrier's mass is the harmonic mean over directions.", "The distance to the next band is the least at one k-point, among the states within 0.1 eV of the edge.", "Coordinates of k are in the reciprocal axes of the conventional cell.", "The remaining notes are on the crystal's structure and ground state.", "r²SCAN puts Cu's and Ag's filled d levels too high, so such a compound's gap is typically 0.6 to 1.1 eV too narrow, and can close."], "caution": "Some of these results are doubtful; see the notes after them.", "structure": {"cell": {"a": 3.785, "b": 13.438, "c": 9.831}, "sites": [["Na", "4c", 0, 0.2611, 0.25], ["Cu", "4c", 0, 0.5306, 0.25], ["Hf", "4a", 0, 0, 0], ["Se", "8f", 0, 0.3641, 0.5534], ["S", "4c", 0, 0.9318, 0.25]], "relaxed_in": "r²SCAN", "starting_structure": "a calculated one from the Open Quantum Materials Database"}, "values": {"electron_mass_mₑ": 0.53, "electron_masses_by_direction_mₑ": {"along a": 0.21, "along b": 1.8, "along c": 2.1}, "electron_density_of_states_mass_mₑ": 0.84, "effective_density_of_conduction_states_at_300_K_per_cm3": 1.9e+19, "conduction_bottom_at": "zone-boundary point k = (0, 1, 0)", "distance_to_the_next_conduction_band_eV": 0.06, "hole_mass_mₑ": 0.54, "hole_masses_by_direction_mₑ": {"along a": 0.23, "along c": 1.1, "along b": 4.6}, "hole_density_of_states_mass_mₑ": 0.93, "effective_density_of_valence_states_at_300_K_per_cm3": 2.2e+19, "valence_top_at": "Γ", "distance_to_the_next_valence_band_eV": 0.27}, "ground_state": {"method": "r²SCAN", "program": "dft", "energy_above_hull_meV_per_atom": 13, "magnetic_order": "none"}, "notes_on_the_results": {"notes": ["The gap of these bands, 0.69 eV, is well under HSE06's with spin–orbit coupling, 1.19, so a light band's mass is probably too light."], "on_the_method": {"known_error": "These bands' gap is far from HSE06's, which our tests don't cover, and a light band's mass can then be off by a factor of two or more."}}, "run_times": {"this_property": ["r²SCAN single point with band energies, 5 runs (12 atoms, 96 k-points): from 6 s (bands at 64 k-points) to 42 s (bands at 320 k-points) on 16 vCPUs, summing to 77 s.", "r²SCAN single point with band energies (12 atoms, 96 k-points, bands at 27 k-points): 37 s on 4 vCPUs (Intel Xeon).", "BoltzTraP2, band interpolation and Boltzmann transport (12 atoms, 5 bands, 429 irreducible k-points): 18 s on 4 vCPUs (Intel Xeon).", "Together these used 24 vCPU-minutes."]}}